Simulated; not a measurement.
{"formula": "RhO2", "space_group": "P4_2/mnm", "property": "thermal expansion", "method": {"name": "the quasi-harmonic approximation to first order (Grüneisen's relation), by finite displacements in r²SCAN", "program": "The DFT code for the forces and stresses, with our own scripts for the phonons and their sums", "known_error": "In our test of r²SCAN on 24 metals, mostly elements, the mean coefficient near 300 K was typically 10% from the measured one, and nine in ten were within 27%, while along an axis r²SCAN and PBEsol differed by up to 7 × 10⁻⁶/K in seven metals, and by 17 in a layered one."}, "notes": ["The phonons are frozen waves at 3 special wavevectors, in supercells of up to 24 atoms, with the crystal pulled and pushed by up to 0.8%.", "The modes and the stiffness are kept as at 0 K, so above 300 K a real crystal's coefficient usually rises further than these do.", "The full quasi-harmonic approximation, which lets the crystal soften as it swells and here, as a simplification, takes each frequency as a straight line in the strain, is no surer than the first order.", "The listed modes are at the volume of 0 K, and their Grüneisen parameters are for pressure from all sides. A single mode's is less sure than a group's, above all at a low frequency.", "In a metal the axes are much less sure than their mean.", "Left out are defects, melting and other changes of phase, and any anharmonicity beyond the modes' shift with strain.", "The spins are held in their order of 0 K at every temperature, so the change of volume as that order is lost, as in Invar, is left out too, as is their heat capacity.", "Heat's excitation of an ion's low-lying d or f levels isn't calculated, so where such levels are unequally filled the axes can be far off.", "In our test of r²SCAN on magnetic metals, the mean coefficient was 1% too high for Fe, 18% too high for Co, 19% too low for Ni (against values from memory), and 2.4 times the measured one for Cr, which is near its Néel point.", "A mean coefficient is over the directions, and at one temperature unless a range is named. The bulk moduli are Reuss's bound. Those at 0 and 300 K are the static lattice's at those temperatures' volumes, so they have only the softening that comes from swelling. The modes are grouped by frequency, and their Grüneisen parameters are weighted by heat capacity. Those, the thermal pressures and any compliances are at the volume of 0 K with zero-point motion, and the mean coefficient is the thermal pressure over three times the modulus there.", "Wavevectors q are in the reciprocal axes of the conventional cell.", "The remaining notes are on the crystal's structure and ground state.", "Without a U, r²SCAN can turn an insulating oxide or halide with moments into a metal.", "r²SCAN can give a metal moments that are too large, or that the real one lacks, and can choose the wrong order."], "caution": "The crystal's structure or ground state is in some doubt; see the notes after the results.", "structure": {"cell": {"a": 4.495, "c": 3.089}, "sites": [["Rh", "2a", 0, 0, 0], ["O", "4f", 0.3063, 0.3063, 0]], "relaxed_in": "r²SCAN", "starting_structure": "a measured one from the Crystallography Open Database"}, "values": {"mean_linear_expansion_at_300_K_1e-6_per_K": 3.9, "expansion_by_axis_at_300_K_1e-6_per_K": {"a": 4.4, "b": 4.4, "c": 3.0}, "thermal_pressure_by_axis_at_300_K_MPa_per_K": {"a": 2.8, "b": 2.8, "c": 3.1}, "compliances_at_0_K_per_TPa": {"S11 + S12": 2.44, "S13": -0.78, "S33": 2.37}, "mean_linear_expansion_by_temperature_1e-6_per_K": {"100 K": 0.8, "200 K": 2.5, "300 K": 3.9, "400 K": 4.7, "500 K": 5.2, "700 K": 5.5, "1000 K": 5.6, "1300 K": 5.5}, "mean_linear_expansion_from_300_to_1000_K_1e-6_per_K": 5.3, "fully_quasi_harmonic_expansion_at_300_K_1e-6_per_K": 4.0, "electrons_part_of_expansion_1e-6_per_K": -0.2, "mean_gruneisen_parameter_at_300_K": 1.01, "mean_frequency_by_third_of_the_modes_cm-1": {"lowest": 208, "middle": 415, "highest": 663}, "gruneisen_parameter_by_third_of_the_modes": {"lowest": 0.8, "middle": 1.0, "highest": 1.9}, "part_of_mean_expansion_by_third_of_the_modes_1e-6_per_K": {"lowest": 1.4, "middle": 1.3, "highest": 1.5}, "thermal_pressure_at_300_K_MPa_per_K": 2.9, "zero_point_swelling_percent_of_volume": 0.74, "volume_at_300_K_Å3_per_atom": 10.49, "density_at_300_K_g_per_cm3": 7.12, "static_bulk_modulus_GPa": 250, "bulk_modulus_at_0_K_GPa": 244, "bulk_modulus_at_300_K_GPa": 242, "heat_capacity_at_constant_pressure_at_300_K_J_per_K_mol_atoms": 17.9, "specific_heat_at_300_K_J_per_g_K": 0.397, "electrons_part_of_heat_capacity_J_per_K_mol_atoms": 0.4, "calculated_wavevectors": [{"at": "q = (1/4, 1/4, 0)", "percent_of_zone": 25.0, "modes_as_cm-1_and_gruneisen_parameter": [[62, -1.8], [103, 0.8], [186, 1.21], [186, 1.83], [195, -0.13], [228, 1.09], [290, 1.35], [322, 0.47], [380, 0.74], [393, 0.82], [536, 1.45], [572, 1.38], [608, 1.54], [673, 1.4], [684, 2.11], [699, 2.09], [710, 1.79], [711, 2.04]]}, {"at": "q = (1/4, 1/4, 1/4)", "percent_of_zone": 50.0, "modes_as_cm-1_and_gruneisen_parameter": [[134, 0.3], [167, 1.1], [221, 0.98], [227, 0.5], [260, 1.45], [285, 1.26], [289, 0.73], [321, 0.47], [348, 0.74], [372, 0.79], [543, 1.73], [591, 1.44], [598, 1.63], [647, 1.69], [657, 2.07], [661, 1.92], [697, 2.02], [709, 1.91]]}, {"at": "q = (1/4, 1/4, 1/2)", "percent_of_zone": 25.0, "modes_as_cm-1_and_gruneisen_parameter": [[219, 1.62], [223, 0.86], [223, 1.3], [226, 0.53], [269, 0.74], [309, 0.51], [327, 0.4], [347, 1.48], [351, 0.66], [362, 1.32], [556, 1.54], [590, 1.4], [607, 2.1], [613, 2.38], [616, 1.3], [634, 1.59], [704, 2.16], [717, 1.92]]}]}, "measured": ["Measured: density 7.2 g/cm³.", "Measured: density 7.2 g/cm³ (tetragonal, 298 K).", "Measured: density 7.19 g/cm³."], "ground_state": {"method": "r²SCAN", "program": "dft", "energy_above_hull_meV_per_atom": 0, "magnetic_order": "ferromagnetic", "kind_of_order_is_decided_in_this_method": false}, "notes_on_the_results": {"notes": ["As a check, a set that samples the zone more coarsely (4 special wavevectors, in supercells of up to 12 atoms) gives a mean coefficient of 4.0 × 10⁻⁶/K and a mean Grüneisen parameter of 1.05, both at 300 K. Along an axis the two sets' coefficients differ by up to 0.1 × 10⁻⁶/K. Both sets were chosen by the learned potential PET-OMat, which gives 5.5 × 10⁻⁶/K for the mean coefficient at 300 K, on a structure that the potential relaxed and DFT didn't.", "In the coarser set of wavevectors, the Grüneisen parameters of the groups of modes differ by up to 0.05, and their mean frequencies by up to 1%.", "Modes with a negative Grüneisen parameter cancel 4% of what the rest adds to the mean coefficient. In the coarser set that share is 2%.", "In DFT the crystal has no imaginary mode at the wavevectors that were calculated for these numbers, near the volume that zero-point motion gives it. The electrons are smeared by 0.25 eV, which can hide an instability that comes from states near the Fermi level. The crystal is stable throughout the zone in the learned potential PET-OMat, on a structure that the potential relaxed and DFT didn't.", "A separate calculation of its harmonic spectrum, by frozen waves, found no imaginary mode at its own wavevectors.", "The remaining notes are on the crystal's structure and ground state.", "The magnetic order is undecided, since the lowest states are too close to rank with confidence.", "The ground state leaves out spin–orbit coupling, which is strong on Rh, and can change or remove the moments, and with them the order and any gap."]}, "run_times": {"this_property": ["The learned potential PET-OMat, relaxation, and quasi-harmonic phonons in supercells (6-atom unit cell): 65 s on 4 vCPUs (AMD EPYC).", "r²SCAN single point, 12 runs (6 atoms, 1,408 k-points, spin-polarised): 19 to 22 s each on 4 vCPUs (AMD EPYC), summing to 4.2 min.", "r²SCAN single point, 88 runs (spin-polarised): from 14 s (12 atoms, 216 k-points) to 2.7 min (24 atoms, 108 k-points) on 16 vCPUs (AMD EPYC), summing to 54 min.", "Together these used 15 vCPU-hours."]}}